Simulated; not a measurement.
{"formula": "Ca8Rh2Ge", "space_group": "Cm", "property": "electric field gradients and quadrupole couplings", "method": {"name": "r²SCAN", "program": "dft", "known_error": "In our tests on 74 crystals, 83 quadrupole couplings of various elements lay typically 10% from the measured ones, and within 25% four times in five, though small ones can be far off."}, "notes": ["The gradients are for atoms at rest. Vzz is the tensor's principal value of largest size. A coupling is the size of eQVzz/h, for the isotope's tabulated quadrupole moment Q (Stone, IAEA, INDC(NDS)-0833, 2021). A site's number counts its element's sites in the structure's order."], "caution": "Some of these results are doubtful; see the notes after them.", "values": {"sites": {"Ca1": {"Vzz_1e21_V_per_m2": 2.07, "asymmetry": 0.33, "Vzz_axis": "at 66° to its shortest bond (to Rh)", "isotope": "43Ca", "quadrupole_coupling_size_MHz": 2.04, "highest_NQR_line_MHz": 0.433}, "Ca2": {"Vzz_1e21_V_per_m2": 2.75, "asymmetry": 0.58, "Vzz_axis": "at 74° to its shortest bond (to Rh)", "isotope": "43Ca", "quadrupole_coupling_size_MHz": 2.71, "highest_NQR_line_MHz": 0.56}, "Ca3": {"Vzz_1e21_V_per_m2": 2.99, "asymmetry": 0.65, "Vzz_axis": "at 90° to its shortest bond (to Ge)", "isotope": "43Ca", "quadrupole_coupling_size_MHz": 2.95, "highest_NQR_line_MHz": 0.603}, "Ca4": {"Vzz_1e21_V_per_m2": 2.09, "asymmetry": 0.55, "Vzz_axis": "at 79° to its shortest bond (to Rh)", "isotope": "43Ca", "quadrupole_coupling_size_MHz": 2.06, "highest_NQR_line_MHz": 0.428}, "Ca5": {"Vzz_1e21_V_per_m2": 3.94, "asymmetry": 0.37, "Vzz_axis": "at 84° to its shortest bond (to Rh)", "isotope": "43Ca", "quadrupole_coupling_size_MHz": 3.89, "highest_NQR_line_MHz": 0.821}, "Rh": {"Vzz_1e21_V_per_m2": -4.16, "asymmetry": 0.58}, "Ge": {"Vzz_1e21_V_per_m2": 9.76, "asymmetry": 0.41, "isotope": "73Ge", "quadrupole_coupling_size_MHz": 46.2, "highest_NQR_line_MHz": 7.6}}}, "structure": {"cell": {"a": 8.831, "b": 13.181, "c": 5.837, "beta": 106.17}, "sites": [["Ca", "2a", 0, 0, 0], ["Ca", "2a", 0.265, 0, 0.606], ["Ca", "4b", 0.127, 0.2716, 0.7981], ["Ca", "4b", 0.3329, 0.3647, 0.3728], ["Ca", "4b", 0.432, 0.1348, 0.198], ["Rh", "4b", 0.1371, 0.1855, 0.3049], ["Ge", "2a", 0.6282, 0, 0.9286]], "relaxed_in": "r²SCAN", "starting_structure": "a calculated one from the Alexandria database"}, "ground_state": {"method": "r²SCAN", "program": "dft", "energy_above_hull_meV_per_atom": 107, "magnetic_order": "none"}, "notes_on_the_results": {"notes": ["At Rh and Ge, a coarser mesh of k-points may change the gradient by up to a quarter, or by 0.04 × 10²¹ V/m² where it is small."]}, "run_times": {"this_property": ["r²SCAN single point with electric field gradients, 2 runs (11 atoms): 23 s (324 k-points) and 43 s (640 k-points) on 16 vCPUs (Intel Xeon)."]}}